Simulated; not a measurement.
{"formula": "Zr4BN", "space_group": "Imma", "property": "orbital make-up of the electronic states", "method": {"name": "r²SCAN, with Löwdin's projections of the states", "program": "our DFT code", "known_error": "In our tests on 61 crystals, our DFT code and VASP agreed within 0.05 eV on a centre and 1 point on a share nine times in ten, but another choice of orbitals often changes a share by 10 to 60% of itself, and typically moves a centre by 0.1 eV, or by 0.3 for an early metal's d and 0.7 for a metal's p."}, "notes": ["Our DFT code projects the states on free atoms' orbitals, made orthogonal by Löwdin's method, and our own script averages over energy, so counts and shares are approximate.", "A shell's centre is the mean energy of the middle 80% of its filled states, over all its element's atoms, and its marks are the means around their 10% and 90% points. Its count includes its share of the bonds, so a formally empty shell has one too.", "What a shell has below the lowest energy that is counted, as in the 2s bands of N, O and F, is left out, so its count can be short.", "Energies are from the Fermi level, and states are counted down to −12 eV. A shell may have gaps between its marks, so its centre is a mean and needn't be a level. Weight in a distant band can pull a mark far out, and the centre too.", "Densities of states are of both spins, and are converged to about 5%, except beside narrow peaks and in dips. Those at the Fermi level are averaged over about 0.1 eV, so beside a steep edge they take in its tail.", "The rest of the states lies in shells that aren't named, such as most elements' outer s, or in no orbital, as between the atoms. Most metals' empty p shells aren't projected on, so their neighbours' counts and shares take in part of that weight."], "structure": {"cell": {"a": 6.631, "b": 6.743, "c": 9.462}, "sites": [["Zr", "8h", 0, 0.0185, 0.2461], ["Zr", "8i", 0.2456, 0.25, 0.0088], ["B", "4a", 0, 0, 0], ["N", "4c", 0.25, 0.25, 0.25]], "relaxed_in": "r²SCAN", "starting_structure": "a calculated one from the Alexandria database"}, "values": {"filled_shells": {"Zr 4d": {"electrons_per_atom": 2.8, "centre_eV": -1.93, "lower_mark_eV": -5.3, "upper_mark_eV": -0.4}, "B 2p": {"electrons_per_atom": 2.5, "centre_eV": -2.17, "lower_mark_eV": -3.4, "upper_mark_eV": -0.9}, "N 2p": {"electrons_per_atom": 4.1, "centre_eV": -4.91, "lower_mark_eV": -5.4, "upper_mark_eV": -3.4}}, "states_at_the_fermi_level_per_eV_per_atom": 0.34, "mean_states_per_eV_per_atom_in_ranges_from_the_fermi_level": {"−1.5 to 0 eV": 0.86, "−0.3 to 0 eV": 0.43, "0 to 0.3 eV": 0.31, "0 to 1.5 eV": 0.62}, "shares_at_the_fermi_level_percent": {"Zr 4d": 83, "B 2p": 6, "N 2p": 2, "the rest": 9}, "states_at_the_fermi_level_per_eV_per_atom_of_its_element": {"Zr 4d": 0.42, "B 2p": 0.12, "N 2p": 0.046}}, "ground_state": {"method": "r²SCAN", "program": "our DFT code", "energy_above_hull_meV_per_atom": 51, "magnetic_order": "none"}, "notes_on_the_results": {"notes": ["Within 1.5 eV of the Fermi level the density of states, per eV and atom and averaged over about 0.1 eV, is highest (1.17) at −1.25 eV. It stays above half of that from −1.53 to −0.28 eV, which reaches beyond those 1.5 eV. Within 1.5 eV of the Fermi level it is lowest (0.22) at the upper end of that range."]}, "run_times": {"this_property": ["Our DFT code, r²SCAN single point with density of states (12 atoms, 8×8×8 k-mesh, 14×14×14 k-mesh for the density of states): 46 s on 16 vCPUs (AMD EPYC)."]}}